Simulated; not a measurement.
{"formula": "MgCdTe2", "space_group": "P3m1", "property": "Bader charges", "method": {"name": "r²SCAN+rVV10, with Bader's analysis of the density", "program": "our DFT code", "known_error": "In our tests on over 100 crystals, our DFT code's and VASP's mean charges of an element differed by 0.01 e in the median, and by about 0.3 e at most, in perchlorates, where our DFT code's match a calculation with all the electrons."}, "notes": ["Sites are numbered by element in the order of the structure's list, and are given only where an element's atoms differ by 0.05 e or more.", "A Bader charge is not an oxidation state: in a salt it's usually smaller, and in an alloy it also counts how the atoms share the space.", "Our own script averages the atoms' charges, and gives any maximum of the density on a bond between two like atoms of a non-metal or metalloid to those atoms.", "The values leave out spin–orbit coupling.", "The remaining notes are on the crystal's structure and ground state.", "The gap in r²SCAN+rVV10 is typically 20 to 30% too narrow, by our tests.", "With spin–orbit coupling a gap in r²SCAN+rVV10 is usually too narrow, so it needn't be nearer the real one than the gap without."], "values": {"mean_charges_e": {"Mg": 1.6, "Cd": 0.62, "Te": -1.11}, "charges_of_unlike_sites_e": {"Te1": -0.87, "Te2": -1.36}, "mean_basin_volumes_Å3": {"Mg": 7.7, "Cd": 24.2, "Te": 52.0}}, "structure": {"cell": {"a": 4.584, "c": 7.483}, "sites": [["Mg", "1a", 0, 0, 0], ["Cd", "1b", "1/3", "2/3", 0.4951], ["Te", "1a", 0, 0, 0.6266], ["Te", "1b", "1/3", "2/3", 0.1175]], "relaxed_in": "r²SCAN+rVV10", "starting_structure": "a calculated one from the Alexandria database"}, "ground_state": {"method": "r²SCAN+rVV10", "program": "our DFT code", "energy_above_hull_meV_per_atom": 4, "magnetic_order": "none"}, "run_times": {"this_property": ["Our DFT code, r²SCAN+rVV10 single point with Bader charges (4 atoms, 320 k-points): 11 s on 4 vCPUs (AMD EPYC)."]}}